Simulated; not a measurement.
{"formula": "ZrRh", "space_group": "Pm-3m", "property": "relaxed structure and formation energy", "method": {"name": "r²SCAN", "program": "dft", "known_error": "On alloys and other crystals with few anions or none in our tests, it missed measured formation enthalpies by 0.05 eV per atom and volumes by 1.5% on average. Its competing phases and elements may have used one too. Put on one zero, their energies agreed within 0.13 meV per atom in nine of ten, but about one magnetic run in fifty ended in another state."}, "notes": ["A learned potential took the relaxation's first steps, and DFT finished it. No distortion of lower symmetry was looked for, except any that an order of spins or orbitals brings, so the crystal may be unstable against one.", "The hull is built from a list of measured and predicted phases of these elements, in the same method. Most of those were relaxed by a learned potential and then loosely by DFT, which in a few left the potential's cell as it was.", "In our tests the cohesive energies of 22 transition metals missed by 0.4 eV per atom on average, and a compound carries its elements' errors in proportion.", "The states at the Fermi level are averaged over about 0.1 eV.", "The formation energy is relative to ω-Zr (lower in r²SCAN than its usual form) and fcc Rh.", "A real form can lie above another if it is made at high pressure or temperature. DFT can also misrank two forms, as r²SCAN puts rutile above anatase, and hcp Co above bcc."], "values": {"formation_energy_eV_per_atom": -0.794, "energy_above_hull_meV_per_atom": 77, "cohesive_energy_eV_per_atom": 6.36, "band_gap_eV": 0.0, "states_at_fermi_level_per_eV_per_atom": 0.93, "unenhanced_sommerfeld_coefficient_mJ_per_K2_per_mol_of_atoms": 2.19, "density_g_per_cm3": 9.13, "volume_Å3_per_atom": 17.66, "magnetic_order": "none", "dimensions_of_bonding": 3, "is_polar": false, "nearest_neighbours_Å": {"Zr–Rh": 2.84}, "neighbours": {"Zr": "8 Rh at 2.84 Å and 6 Zr at 3.28 Å", "Rh": "8 Zr at 2.84 Å and 6 Rh at 3.28 Å"}, "lowest_mixture_of_other_formulas": [{"formula": "Zr3Rh4", "space_group": "R-3", "share_of_atoms": 0.636, "formation_energy_eV_per_atom": -0.875, "structure_is_from": "Alexandria"}, {"formula": "Zr5Rh3", "space_group": "P6_3/mcm", "share_of_atoms": 0.364, "formation_energy_eV_per_atom": -0.642, "structure_is_by_analogy": true}], "energy_above_that_mixture_meV_per_atom": -4}, "measured": ["Measured on RhZr (phase not stated): band gap 0 eV (a metal, no gap).", "Measured: volume 17.24 Å³/atom (diffraction).", "Measured: volume 17.89 Å³/atom (diffraction)."], "structure": {"cell": {"a": 3.281}, "sites": [["Zr", "1a", 0, 0, 0], ["Rh", "1b", 0.5, 0.5, 0.5]], "relaxed_in": "r²SCAN", "before_relaxation": {"source": "a calculated one from the Materials Project", "space_group": "Pm-3m", "cell": {"a": 3.283}, "sites": [["Zr", "1a", 0, 0, 0], ["Rh", "1b", 0.5, 0.5, 0.5]]}}, "notes_on_the_results": {"notes": ["The crystal lies 77 meV per atom above another structure of this formula, one from the Materials Project in space group Pnma. That structure has a formation energy of −0.871 eV per atom and 18.1 Å³ per atom, and is listed with 8 atoms in its primitive cell. On its own mesh of k-points, that structure's gap is zero in r²SCAN. The Materials Project or the COD lists a sample in that space group.", "The relaxed crystal is itself among the listed phases, one from the Materials Project, and the Materials Project or the COD lists a sample in its space group.", "No lower state came from starting with parallel or opposed spins."]}, "run_times": {"relaxation_and_ground_state": ["r²SCAN single point, 13 runs: from 4 s (2 atoms, 1,458 k-points, light settings) to 12 s (4 atoms, 1,024 k-points, spin-polarised, light settings) on 4 vCPUs (AMD EPYC), summing to 98 s.", "r²SCAN relaxation, 2 runs (2 atoms): 8 s (2,916 k-points, 4 steps) and 12 s (5,488 k-points, 5 steps) on 4 vCPUs (AMD EPYC).", "r²SCAN single point with band energies (2 atoms, 1,372 k-points, bands at 204 k-points): 6 s on 4 vCPUs (AMD EPYC).", "Together these used 8.3 vCPU-minutes."]}}